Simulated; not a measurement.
{"fragment": "Al(Me-amd)Cl2", "formula": "AlC4H9N2Cl2", "abbreviations": {"Me-amd": "N,N'-dimethylacetamidinate, C4H9N2"}, "face": "η₂-CuAl(001)", "about": "Part of a network of reactions for the thermal atomic layer deposition of CuAl on itself. The slab was cut from the crystal at rev-vdW-DF2's lattice (a = 12.064, b = 4.085, c = 6.914 Å), and is 11.3 Å thick, with its lowest 70% of atoms held and Al and Cu outermost. That cell is monoclinic, with β = 124.9°. In rev-vdW-DF2 it had the lowest surface energy of 43 endings of 6 low-index faces that aren't polar, each in its smallest cell, at chemical potentials midway between those of the film's equilibria with its two neighbouring solids. In rev-vdW-DF2's tests of this slab with Cl, CO and an adatom, a finer k-mesh than the energies' moved an energy of adsorption by up to 0.02 eV (1.6%), a wider cell (where the site was the same) by 0.01 eV (1.1%), and more held layers by 0.05 eV (3.6%), where the percentages are of those energies' mean size. The film is taken to be this form of the crystal, though it may grow in another, or be amorphous.", "method": "Plane-wave PAW DFT. rev-vdW-DF2 made the structures and vibrations, from starts that learned potentials proposed, and r²SCAN+rVV10, optB88-vdW and RPBE are single points on those structures. optB88-vdW is close kin to rev-vdW-DF2, so their agreement shows little, and RPBE has no dispersion, so it binds large fragments too weakly. A star marks what is adsorbed. Each fragment is alone in its cell on a clean face, where a film that grows is crowded and rough. Energies are electronic, with no zero-point energy unless they say so. The slab is Al60Cu55, with its lowest 80 atoms held, in a cell of 1.23 nm² by 30 Å, with a dipole correction. Its k-mesh is 2×2 shifted for structures and 3×3 shifted for energies, which are extrapolated from a Gaussian smearing of 0.2 eV. Each energy had a search for lower electronic states. rev-vdW-DF2's also tested for a magnet, and the other methods have spin only where it found one. Free molecules and solids were relaxed in rev-vdW-DF2 too, in cells and meshes of their own, and each method has one cutoff for them and the slab. Atoms count as bonded within 1.22 times the sum of their covalent radii plus 0.1 Å, and hollows of different stacking aren't told apart. Wavenumbers are with the slab held still, so by the reduced mass the stretch of a bond to one of its atoms is too low, by up to about half where that atom is much the lighter.", "search": "The learned potential PET-MAD relaxed 112 starts, which were made by docking it at random sites. It then tried 96 changes to the lowest. Another learned potential relaxed 144 more starts. DFT relaxed 5 of the proposed structures.", "known_errors": ["Against 9 binding energies of H, O and small molecules on Ru, Rh and Ir, derived from measurements, the mean absolute error was 0.33 eV (29% of the mean size) in rev-vdW-DF2, 0.49 (43%) in r²SCAN+rVV10, 0.33 (29%) in optB88-vdW and 0.29 (25%) in RPBE. In rev-vdW-DF2, all of them were too strong. RPBE's error is mostly that of NH₃ and two alkanes, which it binds too weakly or not at all. In rev-vdW-DF2, 7 differences between them of over 0.2 eV (0.61 on average) were 25% off, and 100% had the right sign. So rev-vdW-DF2 missed our pass mark (0.2 eV and 25%, with differences under 50% off and 85% right in sign). Trends between faces are barely tested. No measured case had a halogen, a precursor or a large ligand, or was on Mo or a compound.", "In all 26 whole reactions that were checked against tabulated enthalpies (of metal halides, carbonyls and RuO₄), all four methods put the way from the gaseous precursor to the film too far uphill, by a mean 1.6 to 1.9 eV a molecule (47% to 57% of the mean size). Their spread doesn't show this error, and how it's shared among the steps is unknown.", "A random 75 early fragments were searched again, about three times as hard and from another seed. In rev-vdW-DF2 that found a state over 0.1 eV lower (3% of a mean formation energy) in 6 of them, by at most 0.8 eV. The larger ones among them had had about 50 to 65 starts on PET-MAD, where later ones have 112."], "first_starts_that_became_something_else_on_PET-MAD": {"Al(Me-amd)Cl* + Cl*": 9}, "adsorption_energy_eV": {"reaction": "Al(Me-amd)Cl2(g) → Al(Me-amd)Cl2*", "rev-vdW-DF2": -2.06, "r²SCAN+rVV10": -2.19, "optB88-vdW": -2.18, "RPBE": -0.59, "range": "1.60 eV, 91% of their mean size (0.13 eV without RPBE)", "signs": "agree"}, "formation_energy_eV": {"reaction": "Al(solid) + 4 CH4(g) + 2 NH3(g) + 2 HCl(g) → Al(Me-amd)Cl2* + 7.5 H2(g)", "rev-vdW-DF2": -1.11, "r²SCAN+rVV10": -0.8, "optB88-vdW": -1.59, "RPBE": 1.42, "range": "3.01 eV, 245% of their mean size (0.79 eV without RPBE)", "signs": "differ, but only by RPBE's"}, "desorption": {"about": "Whole, by detailed balance with an ideal gas, assuming that every collision sticks with no barrier, on 15 sites a nm². It may react sooner. The adsorbate's atoms vibrate harmonically on a rigid slab, with imaginary modes and those under 50 cm⁻¹ raised to that, which understates the entropy of what is loosely bound.", "°C": [200, 300, 400], "rev-vdW-DF2_zero_point_change_on_adsorbing_eV": 0.05, "free_energy_of_adsorption_at_10_Pa_eV": {"rev-vdW-DF2": [-0.46, -0.14, 0.18], "r²SCAN+rVV10": [-0.59, -0.27, 0.05], "optB88-vdW": [-0.58, -0.26, 0.06]}, "log10_rate_constant_per_s": {"rev-vdW-DF2": [-1.1, 2.5, 5.0], "r²SCAN+rVV10": [-2.5, 1.4, 4.1], "optB88-vdW": [-2.4, 1.4, 4.1], "range": [1.4, 1.1, 0.9]}, "unbound_at_this_structure_or_too_weakly_bound_for_a_rate_in": ["RPBE"]}, "in_rev-vdW-DF2": {"bonded": "Al to 3 Al and 1 Cu; N to 1 Al; Cl to 1 Al (×2)", "bonds_to_the_slab_Å": {"Al1–Cu(s)": [2.29], "Al1–Al(s)": [2.96, 3.07, 3.14], "N12–Al(s)": [1.98], "Cl17–Al(s)": [2.56], "Cl18–Al(s)": [2.55]}, "own_bonds_Å": {"Al1–N6": 1.9, "C2–N6": 1.47, "N6–C7": 1.34, "C7–C8": 1.51, "C7–N12": 1.34, "N12–C13": 1.47, "Al1–Cl17": 2.28, "Al1–Cl18": 2.26}, "bader_charge_e": -0.47, "bader_charges_e": {"Al1": 2.17, "C2": 0.32, "N6": -1.37, "C7": 1.01, "C8": 0.01, "N12": -1.34, "C13": 0.29, "Cl17": -0.87, "Cl18": -0.87}, "work_function_eV": {"clean": 4.09, "with_it": 3.28}, "d_band_centre_of_the_bonded_atoms_when_clean_eV": -3.45, "largest_move_of_a_slab_atom_Å": 0.34, "wavenumbers_cm-1": "39 58 65 69 87 111 116 129 140 142 156 195 216 231 234 251 304 341 373 382 429 439 521 571 653 834 971 1004 1022 1081 1089 1111 1125 1156 1346 1364 1380 1408 1418 1435 1447 1451 1456 1467 1502 2872 2921 2951 2962 2980 2997 3016 3049 3076", "poses_and_their_eV_above_it_on_the_structures_mesh": [["Al to 3 Al and 1 Cu; N to 1 Al; Cl to 1 Al (×2)", 0.0], ["Al to 2 Al and 1 Cu; N to 1 Al (×2); Cl to 1 Al", 0.08], ["Al to 2 Al and 1 Cu; N to 1 Al; Cl to 1 Al (×2)", 0.08]], "structure_Å": "Al1 0.00 0.00 2.03; C2 1.85 0.84 4.12; H3 1.91 -0.25 4.10; H4 2.84 1.24 3.84; H5 1.63 1.15 5.16; N6 0.80 1.28 3.19; C7 0.51 2.59 3.12; C8 1.19 3.53 4.08; H9 1.09 4.57 3.77; H10 2.26 3.29 4.14; H11 0.78 3.42 5.10; N12 -0.37 3.07 2.22; C13 -0.97 4.38 2.55; H14 -1.24 4.44 3.62; H15 -0.31 5.23 2.30; H16 -1.90 4.48 1.97; Cl17 0.81 -2.07 2.54; Cl18 -2.18 -0.30 2.55; Al(s) -2.19 0.13 0.04; Al(s) 1.29 -1.94 0.03; Cu(s) 0.28 0.35 -0.21; Al(s) -0.69 2.55 0.34"}, "run_times": ["a search for a fragment's poses with the learned potential PET-MAD (133 atoms): 1,213 s on 16 vCPUs (AMD EPYC).", "relaxations with a learned potential, and not DFT (133 atoms): 34 s on one shared H100.", "rev-vdW-DF2 relaxation of a slab, 6 runs (115 to 133 atoms): 109 to 366 s each on 16 vCPUs (AMD EPYC, Intel Xeon).", "rev-vdW-DF2 single point on a slab, with a search for lower electronic states, 4 runs (115 to 133 atoms): 36 to 948 s each on 16 vCPUs (AMD EPYC, Intel Xeon).", "r²SCAN+rVV10 single point on a slab, with a search for lower electronic states, 2 runs (115 to 133 atoms): 228 to 514 s each on 16 vCPUs (AMD EPYC, Intel Xeon).", "optB88-vdW single point on a slab, with a search for lower electronic states, 2 runs (115 to 133 atoms): 70 to 135 s each on 16 vCPUs (AMD EPYC, Intel Xeon).", "RPBE single point on a slab, with a search for lower electronic states, 2 runs (115 to 133 atoms): 72 to 85 s each on 16 vCPUs (AMD EPYC).", "rev-vdW-DF2 force constants of an adsorbate by finite differences in the DFT code, 3 runs (133 atoms): 813 to 1,827 s each on 16 vCPUs (AMD EPYC, Intel Xeon)."]}